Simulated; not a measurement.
{"formula": "Li7Ca2CuN4", "space_group": "Imm2", "property": "relaxed structure and formation energy", "method": {"name": "r²SCAN", "program": "dft", "known_error": "On compounds other than oxides and halides in our tests, it missed measured formation enthalpies by 0.06 eV per atom and volumes by 1.6% on average. Its competing phases and elements may have used any of our builds. Put on one zero, their energies agreed within 0.13 meV per atom in nine of ten, but about one magnetic run in fifty ended in another state."}, "notes": ["A learned potential took the relaxation's first steps, and DFT finished it. No distortion of lower symmetry was looked for, except any that an order of spins or orbitals brings, so the crystal may be unstable against one.", "The hull is built from a list of measured and predicted phases of these elements, in the same method. Most of those were relaxed by a learned potential and then loosely by DFT, which in a few left the potential's cell as it was.", "In our tests the cohesive energies of 22 transition metals missed by 0.4 eV per atom on average, and a compound carries its elements' errors in proportion.", "A label such as Li1 counts that element's sites, in the structure's order.", "The formation energy is relative to bcc Li, fcc Ca, fcc Cu and N₂ molecules.", "Our list of phases has no other structure of this formula, so none was compared."], "caution": "Some of these results are doubtful; see the notes after them.", "values": {"formation_energy_eV_per_atom": -0.565, "energy_above_hull_meV_per_atom": 16, "cohesive_energy_eV_per_atom": 3.3, "band_gap_eV": 0.56, "gap_is_direct": false, "least_direct_gap_eV": 0.67, "density_g_per_cm3": 2.33, "volume_Å3_per_atom": 12.66, "magnetic_order": "none", "dimensions_of_bonding": 3, "is_polar": true, "nearest_neighbours_Å": {"Cu–N": 1.83, "Li–N": 1.84, "Ca–N": 2.47}, "neighbours": {"Li1, Li2 and Li5": "2 N at 1.84 to 1.88 Å (172 to 178° apart)", "Li3 and Li7": "3 N at 2.07 to 2.11 Å [LiN₃ trigonal plane]", "Li4 and Li6": "3 N at 2.09 to 2.15 Å [LiN₃ trigonal plane]", "Ca1 and Ca2": "4 N at 2.47 to 2.53 Å [CaN₄ tetrahedron, angles 95 to 117°]", "Cu": "2 N at 1.83 Å (174° apart)", "N1 and N3": "5 Li at 1.88 to 2.11 Å and 2 Ca at 2.47 to 2.48 Å [distorted NLi₅Ca₂ pentagonal bipyramid]", "N2": "2 Cu at 1.83 Å (174° apart), 3 Li (2 at 2.14 and 1 at 2.15 Å) and 2 Ca at 2.53 Å [distorted NCu₂Li₃Ca₂ pentagonal bipyramid]", "N4": "5 Li (2 at 1.84, 1 at 2.09 and 2 at 2.12 Å, the nearest two 172° apart) and 2 Ca at 2.50 Å [distorted NLi₅Ca₂ pentagonal bipyramid]"}, "shortest_distances_of_other_pairs_Å": {"Li–Li": 2.15, "Li–Ca": 2.61, "Li–Cu": 2.75, "Ca–Cu": 3.18, "Ca–Ca": 3.66, "Cu–Cu": 3.66}, "lowest_mixture_of_other_formulas": [{"formula": "Li3N", "space_group": "P6/mmm", "share_of_atoms": 0.571, "formation_energy_eV_per_atom": -0.446, "structure_is_from": "the Materials Project"}, {"formula": "LiCa2CuN2", "space_group": "P4_2/mnm", "share_of_atoms": 0.429, "formation_energy_eV_per_atom": -0.76, "structure_is_from": "the Materials Project"}], "energy_above_that_mixture_meV_per_atom": 16}, "structure": {"cell": {"a": 3.664, "b": 3.764, "c": 25.709}, "sites": [["Li", "2a", 0, 0, 0], ["Li", "2a", 0, 0, 0.1348], ["Li", "2a", 0, 0, 0.4634], ["Li", "2a", 0, 0, 0.6676], ["Li", "2b", 0, 0.5, 0.3834], ["Li", "2b", 0, 0.5, 0.7113], ["Li", "2b", 0, 0.5, 0.9198], ["Ca", "2a", 0, 0, 0.5661], ["Ca", "2b", 0, 0.5, 0.8168], ["Cu", "2b", 0, 0.5, 0.2473], ["N", "2a", 0, 0, 0.3812], ["N", "2a", 0, 0, 0.7513], ["N", "2b", 0, 0.5, 0.0011], ["N", "2b", 0, 0.5, 0.6299]], "relaxed_in": "r²SCAN", "before_relaxation": {"source": "a calculated one, made by putting other elements into a structure from the Materials Project or the Crystallography Open Database and relaxing it with the learned potential PET-OMat", "space_group": "Imm2", "cell": {"a": 3.699, "b": 3.772, "c": 25.93}, "sites": [["Li", "2a", 0, 0, 0], ["Li", "2a", 0, 0, 0.1373], ["Li", "2a", 0, 0, 0.4651], ["Li", "2a", 0, 0, 0.6689], ["Li", "2b", 0, 0.5, 0.3869], ["Li", "2b", 0, 0.5, 0.7131], ["Li", "2b", 0, 0.5, 0.9212], ["Ca", "2a", 0, 0, 0.5675], ["Ca", "2b", 0, 0.5, 0.8184], ["Cu", "2b", 0, 0.5, 0.2472], ["N", "2a", 0, 0, 0.3827], ["N", "2a", 0, 0, 0.7529], ["N", "2b", 0, 0.5, 0.0025], ["N", "2b", 0, 0.5, 0.6317]]}}, "notes_on_the_results": {"notes": ["With a gap as narrow as this crystal's, r²SCAN can put the wrong valley lowest, as it does in Ge.", "Through its 2 to 3 N, each Li shares edges with 0 to 2 Li and 0 to 1 Ca, and corners with 4 to 8 Li (Li–N–Li 86 to 178°) and 4 Ca. Through its 4 N, Ca1 shares edges with 2 Li, and corners with 16 Li and 4 Ca (Ca–N–Ca 95 to 98°). Through its 4 N, Ca2 shares edges with 2 Li, and corners with 12 Li and 4 Ca (Ca–N–Ca 96°). That count leaves out Cu.", "No moments survive from a start with parallel spins.", "The band gap is indirect, from the zone-boundary point k = (0.5, 0, 0.5) to the zone-boundary point k = (0.5, 0.5, 0). The least direct gap lies at the zone-boundary point k = (0.5, 0.5, 0). Here k is in the reciprocal axes of the conventional cell.", "At its size, the gap in r²SCAN is typically 20 to 40% too narrow, by our tests, and can be under half the real one."]}, "run_times": {"relaxation_and_ground_state": ["The learned potential PET-MAD, first guess at the structure, which DFT may not use (14 atoms): 11 s on 4 vCPUs (AMD EPYC).", "r²SCAN single point, 2 runs (14 atoms): 10 s (49 k-points, spin-polarised) and 10 s (200 k-points) on 4 vCPUs (AMD EPYC).", "r²SCAN relaxation (14 atoms, 49 k-points, 6 steps): 9 s on 4 vCPUs (AMD EPYC).", "r²SCAN single point with band energies (14 atoms, 144 k-points, bands at 156 k-points): 20 s on 16 vCPUs (Intel Xeon).", "r²SCAN single point with band energies, 2 runs (14 atoms, 144 k-points): 9 s (bands at 26 k-points) and 11 s (bands at 38 k-points) on 4 vCPUs (AMD EPYC).", "Together these used 9.3 vCPU-minutes."]}}